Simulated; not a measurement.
{"formula": "Y2GeTe", "space_group": "R-3m", "property": "Bader charges", "method": {"name": "r²SCAN+rVV10, with Bader's analysis of the density", "program": "our DFT code", "known_error": "In our tests on over 100 crystals, our DFT code's and VASP's mean charges of an element differed by 0.01 e in the median, and by about 0.3 e at most, in perchlorates, where our DFT code's match a calculation with all the electrons."}, "notes": ["A Bader charge is not an oxidation state: in a salt it's usually smaller, and in an alloy it also counts how the atoms share the space.", "Our own script averages the atoms' charges, and gives any maximum of the density on a bond between two like atoms of a non-metal or metalloid to those atoms.", "Electrons between the atoms, as in an electride, count as an atom's unless the density has a maximum there.", "The values leave out spin–orbit coupling."], "values": {"mean_charges_e": {"Y": 1.74, "Ge": -2.08, "Te": -1.39}, "mean_basin_volumes_Å3": {"Y": 16.6, "Ge": 35.8, "Te": 40.8}}, "structure": {"cell": {"a": 4.23, "c": 21.238}, "sites": [["Y", "6c", 0, 0, 0.2603], ["Ge", "3a", 0, 0, 0], ["Te", "3b", 0, 0, 0.5]], "relaxed_in": "r²SCAN+rVV10", "starting_structure": "a calculated one from the Alexandria database"}, "ground_state": {"method": "r²SCAN+rVV10", "program": "our DFT code", "energy_above_hull_meV_per_atom": 0, "magnetic_order": "none"}, "run_times": {"this_property": ["Our DFT code, r²SCAN+rVV10 single point with Bader charges (4 atoms, 2,048 k-points): 20 s on 4 vCPUs (AMD EPYC)."]}}